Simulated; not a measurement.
{"formula": "Mn2O(PO4)", "space_group": "Pnma", "property": "a calculation that gave no result", "of": {"calculation": "magnetocrystalline anisotropy", "settings": {"functional": "r2SCAN", "self-consistent": false}}, "method": {"name": "magnetocrystalline anisotropy, for the crystal as relaxed in r²SCAN+U (U = 1.7 eV on Mn)", "program": "dft"}, "notes": ["The remaining notes are on the crystal's structure and ground state.", "In our tests on oxides, the gap in r²SCAN with a U missed measured ones by 0.5 eV on average, and was about as often too wide as too narrow.", "r²SCAN+U can choose the wrong magnetic order, or give one to a crystal that really has none."], "caution": "The crystal's structure or ground state is in some doubt; see the notes after the results.", "structure": {"cell": {"a": 7.651, "b": 6.343, "c": 7.815}, "sites": [["Mn", "4a", 0, 0, 0], ["Mn", "4c", 0.1436, 0.25, 0.3234], ["P", "4c", 0.3647, 0.25, 0.8336], ["O", "4c", 0.0195, 0.25, 0.5483], ["O", "4c", 0.1906, 0.25, 0.9306], ["O", "4c", 0.408, 0.25, 0.391], ["O", "8d", 0.1322, 0.5519, 0.2154]], "relaxed_in": "r²SCAN+U (U = 1.7 eV on Mn)", "starting_structure": "a calculated one from the Materials Project"}, "ground_state": {"method": "r²SCAN+U", "program": "dft", "energy_above_hull_meV_per_atom": 1, "magnetic_order": "ferromagnetic", "kind_of_order_is_decided_in_this_method": false}, "notes_on_the_results": {"notes": ["The anisotropy is not settled, since the spins' response to spin–orbit coupling comes out unstable. An unstable response may be the method's fault, or the calculated collinear order may be no minimum.", "The remaining notes are on the crystal's structure and ground state.", "The magnetic order is undecided, since the lowest states are too close to rank with confidence.", "The gap depends on the order: in r²SCAN+U and on the same k-points, another state, with a net moment of 4.0 μB per formula unit, has a gap that is 0.35 eV wider."]}, "run_times": {"this_calculation": ["r²SCAN single point with force-theorem magnetic anisotropy, stopped by an error, 3 runs (32 atoms, 54 k-points, spin-polarised): 81 s to 2.6 min each on 16 vCPUs (AMD EPYC), summing to 5.4 min."]}}